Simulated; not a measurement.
{"formula": "AuS", "space_group": "C2/m", "property": "Seebeck coefficient against doping and temperature", "of": {"carriers": "holes"}, "method": {"name": "Boltzmann equation at a constant relaxation time, on HSE06's bands with spin–orbit coupling, as our own script fitted them to its levels and r²SCAN's", "program": "The DFT code and BoltzTraP2 26.3.1", "known_error": "In our tests on 16 doped crystals with gaps under 1 eV in r²SCAN, it missed 66 measured coefficients by 20 μV/K in the median, and nine in ten by under 70."}, "notes": ["BoltzTraP2 interpolated the bands from 667 k-points that symmetry leaves distinct, and misses further points near the edges by about 1 meV.", "Each mass is that of one parabolic band with as many holes and the same conductivity or Seebeck coefficient. Those are of the holes alone, and count the undoped crystal's own among them.", "The values without an axis are for grains of all orientations side by side. In so low a symmetry the axes are the conductivity's principal ones, which are found anew at each doping and temperature.", "While one sign of carrier conducts, the coefficient depends on how the relaxation time changes with energy, and not on its length. The second set of values has scattering in proportion to the density of states, which in doped crystals missed measurements by more, nearly always falling short, and sometimes had the wrong sign.", "Doping only moves the Fermi level in the static crystal's bands, which is crude at 10²¹ per cm³. Phonon drag and polarons are left out, and whether the crystal can be so doped or so heated isn't calculated."], "caution": "Some of these results are doubtful; see the notes after them.", "values": {"net_doping_per_cm3": [1e+18, 1e+19, 1e+20, 1e+21], "seebeck_coefficient_microvolt_per_K": {"300 K": [486, 293, 140, 45], "600 K": [612, 415, 231, 93], "900 K": [515, 484, 294, 135]}, "seebeck_coefficient_with_scattering_by_density_of_states_microvolt_per_K": {"300 K": [419, 224, 62, 22], "600 K": [521, 324, 147, 42], "900 K": [374, 390, 205, 63]}, "seebeck_coefficient_by_axis_microvolt_per_K": {"best conducting": {"300 K": [478, 284, 130, 42], "600 K": [598, 402, 219, 81], "900 K": [516, 467, 277, 115]}, "second": {"300 K": [485, 291, 139, 48], "600 K": [614, 418, 235, 106], "900 K": [454, 496, 309, 160]}, "third": {"300 K": [542, 347, 180, 51], "600 K": [654, 456, 261, 98], "900 K": [628, 508, 312, 137]}}, "conductivity_over_relaxation_time_1e18_per_ohm_m_s": {"300 K": [0.045, 0.45, 4.2, 35], "600 K": [0.04, 0.4, 3.9, 34], "900 K": [0.044, 0.37, 3.7, 33]}, "conductivity_over_relaxation_time_by_axis_1e18_per_ohm_m_s": {"best conducting": {"300 K": [0.08, 0.79, 6.9, 51], "600 K": [0.066, 0.65, 6.1, 49], "900 K": [0.066, 0.56, 5.4, 45]}, "second": {"300 K": [0.04, 0.4, 3.7, 32], "600 K": [0.036, 0.36, 3.5, 32], "900 K": [0.043, 0.35, 3.4, 33]}, "third": {"300 K": [0.014, 0.15, 1.8, 22], "600 K": [0.019, 0.19, 2.1, 22], "900 K": [0.023, 0.21, 2.1, 21]}}, "undoped_seebeck_coefficient_microvolt_per_K": {"600 K": -324, "900 K": -231}, "undoped_seebeck_coefficient_with_scattering_by_density_of_states_microvolt_per_K": {"600 K": -394, "900 K": -347}, "undoped_seebeck_coefficient_by_axis_microvolt_per_K": {"best conducting": {"600 K": -274, "900 K": -219}, "second": {"600 K": -520, "900 K": -361}, "third": {"600 K": 315, "900 K": 238}}, "undoped_conductivity_over_relaxation_time_1e18_per_ohm_m_s": {"600 K": 0.00063, "900 K": 0.029}, "undoped_conductivity_over_relaxation_time_by_axis_1e18_per_ohm_m_s": {"best conducting": {"600 K": 0.00093, "900 K": 0.041}, "second": {"600 K": 0.00078, "900 K": 0.036}, "third": {"600 K": 0.00016, "900 K": 0.009}}, "undoped_carriers_of_each_sign_per_cm3": {"600 K": 5200000000000000.0, "900 K": 2.6e+17}, "fermi_level_below_the_valence_band_top_eV": {"300 K": [-0.08, -0.02, 0.07, 0.26], "600 K": [-0.23, -0.11, 0.03, 0.25], "900 K": [-0.4, -0.22, -0.03, 0.22]}, "conductivity_mass_in_electron_masses": {"300 K": [0.63, 0.63, 0.68, 0.8], "600 K": [0.7, 0.7, 0.72, 0.82], "900 K": [0.76, 0.76, 0.77, 0.86]}, "seebeck_mass_in_electron_masses": {"300 K": [0.95, 0.96, 1.2, 1.5], "600 K": [1.2, 1.3, 1.4, 1.6], "900 K": [1.4, 1.5, 1.5, 1.8]}, "highest_power_factor_over_relaxation_time_1e10_W_per_m_K2_s": {"300 K": 9.6, "600 K": 30, "900 K": 60}, "doping_at_that_power_factor_per_cm3": {"300 K": 3e+20, "600 K": 1e+21, "900 K": 1e+21}, "seebeck_coefficient_at_that_power_factor_microvolt_per_K": {"300 K": 95, "600 K": 93, "900 K": 135}, "with_a_coefficient_of_at_least_100_microvolt_per_K": {"highest_power_factor_over_relaxation_time_1e10_W_per_m_K2_s": {"300 K": 9.6, "600 K": 29}, "doping_at_that_power_factor_per_cm3": {"300 K": 2e+20, "600 K": 8e+20}, "seebeck_coefficient_at_that_power_factor_microvolt_per_K": {"300 K": 100, "600 K": 101}}, "gap_of_these_bands_eV": 1.0}, "structure": {"cell": {"a": 8.185, "b": 3.503, "c": 6.198, "beta": 103.95}, "sites": [["Au", "2a", 0, 0, 0], ["Au", "2d", 0, 0.5, 0.5], ["S", "4i", 0.1454, 0, 0.7252]], "relaxed_in": "r²SCAN+rVV10", "starting_structure": "a calculated one from the Open Quantum Materials Database"}, "ground_state": {"method": "r²SCAN+rVV10", "program": "dft", "energy_above_hull_meV_per_atom": 0, "magnetic_order": "none"}, "notes_on_the_results": {"notes": ["The bands are r²SCAN's, corrected by a fit to HSE06's own levels at 74 k-points. Near the edges the fit misses a point that is left out of it by about 5 meV, on average.", "The bands have a gap of 1.00 eV, against a gap of 0.57 eV in r²SCAN with spin–orbit coupling.", "Within 0.3 eV of their top, the valence bands have maxima at the zone-boundary point k = (1, 0, −0.5) (one valley) and at the zone-boundary point k = (0, 0, 0.5) (one valley, 0.08 eV lower). Here k is in the reciprocal axes of the conventional cell. Valleys with a barrier of under 15 meV between them count as one.", "The undoped crystal's own electrons and holes change the coefficient by 10 μV/K or more up to 10¹⁸ per cm³ at 900 K, and the second set's often at heavier doping and lower temperature too. Those values hang on the gap, and on giving electrons and holes the same relaxation time.", "The undoped values hang on the gap, and the coefficient above all on the assumption that electrons and holes have the same relaxation time. At 600 K they hold only for a perfect crystal, since a real one's defects can outnumber so few carriers. At 300 K the gap is too wide for the sums to give them.", "The highest power factor is sought among the dopings of 10¹⁷ to 10²¹ per cm³ that give the coefficient the carriers' own sign, and leave the Fermi level within 0.5 eV of the gap. At 600 and 900 K it is still rising at one of those limits. At 300 and 600 K its coefficient is under 100 μV/K in size, so the carriers' own conduction of heat would leave a poor thermoelectric.", "The remaining notes are on the crystal's structure and ground state.", "At its size, the gap in r²SCAN+rVV10 is typically 20 to 40% too narrow, by our tests, and can be under half the real one."]}, "run_times": {"this_property": ["r²SCAN single point, 2 runs (4 atoms): 7 s (120 k-points) and 11 s (480 k-points) on 4 vCPUs (Intel Xeon).", "r²SCAN single point with band energies, 3 runs (4 atoms, 240 k-points): from 10 s (bands at 41 k-points) to 16 s (bands at 370 k-points) on 4 vCPUs (Intel Xeon), summing to 40 s.", "r²SCAN+SOC single point with band energies, 7 runs (4 atoms, 240 k-points): from 4 s (bands at 25 k-points) to 10 s (bands at 261 k-points) on 16 vCPUs (AMD EPYC), summing to 54 s.", "Gaussian-process model of a hybrid's correction to the bands, 3 runs: 1 to 2 s each on 4 vCPUs (AMD EPYC), summing to 5 s.", "HSE06+SOC single point with band energies, 2 runs (4 atoms, 100 k-points, light settings): 17 s (bands at 19 k-points) and 20 s (bands at 24 k-points) on 16 vCPUs (AMD EPYC).", "BoltzTraP2, band interpolation and Boltzmann transport (4 atoms, 3 bands, 667 irreducible k-points): 11 s on 4 vCPUs (AMD EPYC).", "BoltzTraP2, band interpolation and search for valleys (4 atoms, 3 bands, 667 irreducible k-points): 9 s on 4 vCPUs (AMD EPYC).", "Together these used 30 vCPU-minutes."]}}